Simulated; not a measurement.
{"formula": "RbK3Zn2H8", "space_group": "P-3m1", "property": "effective masses", "method": {"name": "r²SCAN without spin–orbit coupling or phonons, as the bare bands' conductivity masses, averaged over each edge's carriers at 300 K", "program": "The DFT code and BoltzTraP2 26.3.1", "known_error": "We have no test on bands as narrow as its holes', whose masses depend strongly on the functional, and whose real carriers often hop as small polarons, while in our tests the electrons' masses of 12 semiconductors were 8% off HSE06's."}, "notes": ["A carrier's mass is the harmonic mean over directions.", "The distance to the next band is the least at one k-point, among the states within 0.1 eV of the edge.", "The remaining notes are on the crystal's structure and ground state.", "The gap in r²SCAN is typically 20 to 30% too narrow, by our tests."], "structure": {"cell": {"a": 5.745, "c": 9.201}, "sites": [["Rb", "1a", 0, 0, 0], ["K", "1b", 0, 0, 0.5], ["K", "2d", "1/3", "2/3", 0.2657], ["Zn", "2d", "1/3", "2/3", 0.7131], ["H", "2d", "1/3", "2/3", 0.5371], ["H", "6i", 0.1773, 0.8227, 0.7689]], "relaxed_in": "r²SCAN", "starting_structure": "a calculated one from the Alexandria database"}, "values": {"electron_mass_mₑ": 1.0, "electron_masses_by_direction_mₑ": {"in the ab plane": 1.1, "along c": 0.88}, "electron_density_of_states_mass_mₑ": 0.97, "effective_density_of_conduction_states_at_300_K_per_cm3": 2.4e+19, "conduction_bottom_at": "Γ", "distance_to_the_next_conduction_band_eV": 1.24, "hole_mass_mₑ": 3.5, "hole_masses_by_direction_mₑ": {"in the ab plane": 4.5, "along c": 2.4}, "hole_density_of_states_mass_mₑ": 5.6, "effective_density_of_valence_states_at_300_K_per_cm3": 3.4e+20, "valence_top_at": "Γ", "distance_to_the_next_valence_band_eV": 0.19}, "ground_state": {"method": "r²SCAN", "program": "dft", "energy_above_hull_meV_per_atom": 53, "magnetic_order": "none"}, "run_times": {"this_property": ["r²SCAN single point with band energies (14 atoms, 48 k-points, bands at 31 k-points): 10 s on 4 vCPUs (Intel Xeon).", "r²SCAN single point with band energies, 4 runs (14 atoms, 48 k-points): from 7 s (bands at 67 k-points) to 15 s (bands at 320 k-points) on 16 vCPUs (Intel Xeon), summing to 43 s.", "BoltzTraP2, band interpolation and Boltzmann transport (14 atoms, 6 bands, 239 irreducible k-points): 5 s on 4 vCPUs (Intel Xeon).", "Together these used 12 vCPU-minutes."]}}